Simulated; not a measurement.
{"formula": "Ni2RuPdAl4", "space_group": "R-3m", "property": "electric field gradients and quadrupole couplings", "method": {"name": "r²SCAN", "program": "our DFT code", "known_error": "In our tests on 74 crystals, 83 quadrupole couplings of various elements lay typically 10% from the measured ones, and within 25% four times in five, though small ones can be far off."}, "notes": ["The gradients are for atoms at rest. Vzz is the tensor's principal value of largest size. A coupling is the size of eQVzz/h, for the isotope's tabulated quadrupole moment Q (Stone, IAEA, INDC(NDS)-0833, 2021). A site's number counts its element's sites in the structure's order.", "The gradient at Pd is what is left of large parts that cancel. In our repeats of gradients over 0.3 × 10²¹ V/m² that passed our other checks, our DFT code's and VASP's sizes differed by over a quarter at 3 of 36 sites of Pd and 12 of 55 of Pt.", "The gradient at Ni is less sure than the known error says. In our repeats of gradients over 0.3 × 10²¹ V/m² that passed our other checks, our DFT code's and VASP's sizes differed by over a quarter at 17 of 48 sites of Ni and 12 of 44 of Ir, against 4% of all others."], "caution": "Some of these results are doubtful; see the notes after them.", "structure": {"cell": {"a": 4.158, "c": 20.536}, "sites": [["Ni", "6c", 0, 0, 0.2523], ["Ru", "3a", 0, 0, 0], ["Pd", "3b", 0, 0, 0.5], ["Al", "6c", 0, 0, 0.1232], ["Al", "6c", 0, 0, 0.3738]], "relaxed_in": "r²SCAN", "starting_structure": "a calculated one from the Alexandria database"}, "values": {"sites": {"Ni": {"Vzz_1e21_V_per_m2": 0.23, "asymmetry": 0.0, "isotope": "61Ni", "quadrupole_coupling_size_MHz": 0.904, "highest_NQR_line_MHz": 0.452}, "Ru": {"Vzz_1e21_V_per_m2": -3.11, "asymmetry": 0.0, "isotope": "101Ru", "quadrupole_coupling_size_MHz": 34.6, "highest_NQR_line_MHz": 10.4}, "Pd": {"Vzz_1e21_V_per_m2": 0.61, "asymmetry": 0.0, "isotope": "105Pd", "quadrupole_coupling_size_MHz": 9.77, "highest_NQR_line_MHz": 2.93}, "Al1": {"Vzz_1e21_V_per_m2": -1.15, "asymmetry": 0.0, "Vzz_axis": "along c (along its bonds to Ni and Ru)", "isotope": "27Al", "quadrupole_coupling_size_MHz": 4.08, "highest_NQR_line_MHz": 1.22}, "Al2": {"Vzz_1e21_V_per_m2": 1.12, "asymmetry": 0.0, "Vzz_axis": "along c (along its bonds to Ni and Pd)", "isotope": "27Al", "quadrupole_coupling_size_MHz": 3.98, "highest_NQR_line_MHz": 1.19}}}, "ground_state": {"method": "r²SCAN", "program": "our DFT code", "energy_above_hull_meV_per_atom": 64, "magnetic_order": "none"}, "notes_on_the_results": {"notes": ["By Löwdin's projections, Al1's p orbital along the axis of Vzz holds 0.83 electrons, and the two across it 0.78 each on average; Al2's p orbital along the axis of Vzz holds 0.73 electrons, and the two across it 0.77 each on average. These counts move charge from anions to cations, so they compare only between sites with like neighbours, and to about 0.03 electron. In our tests an imbalance of under 0.2 electron followed the gradient poorly.", "At Ni, Ru and Pd, a coarser mesh of k-points may change the gradient by up to a quarter, or by 0.04 × 10²¹ V/m² where it is small."]}, "run_times": {"this_property": ["Our DFT code, r²SCAN single point with electric field gradients, 2 runs (8 atoms): 12 s (2,048 k-points) and 15 s (4,000 k-points) on 16 vCPUs.", "Our DFT code, r²SCAN single point (8 atoms, 864 k-points): 16 s on 4 vCPUs (AMD EPYC).", "Together these used 8.3 vCPU-minutes."]}}